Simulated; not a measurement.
{"formula": "Fe2B2O5", "space_group": "P-1", "property": "the gap in a hybrid made for molecules, with unscreened exchange at long range", "method": {"name": "a long-range corrected hybrid, starting from the crystal as relaxed in r²SCAN+U (U = 2.5 eV on Fe)", "program": "dft", "settings": {"hybrid": "CAM-B3LYP"}, "run_in": "CAM-B3LYP", "as_run": ["The DFT code calculated the crystal as relaxed in r²SCAN+U, with no atom moved and in its magnetic order, in CAM-B3LYP, which has 19% exact exchange at short range and 65% at long range, with parameters fitted to molecules."], "in_general": "CAM-B3LYP (Yanai et al., 2004) and LC-ωPBE (Vydrov and Scuseria, 2006) lack a crystal's screening. Spin–orbit coupling and zero-point motion are left out. Allowing for those, in our tests CAM-B3LYP's gaps were 1 to 3 eV too wide in semiconductors and main-group oxides, and LC-ωPBE's 4 to 5, reaching 5 and 7 with partly filled d shells. CAM-B3LYP was within about 1 eV in alkali halides and alkaline-earth fluorides. The DFT code gives the levels and the moments. Our own scripts find the band edges, taking levels between the k-mesh's points from a like hybrid of shorter range."}, "notes": ["The DFT code calculated the crystal as relaxed in r²SCAN+U, with no atom moved and in its magnetic order, in CAM-B3LYP, which has 19% exact exchange at short range and 65% at long range, with parameters fitted to molecules."], "values": {"band_gap_by_CAM-B3LYP_in_eV": 7.02}, "structure": {"cell": {"a": 3.265, "b": 6.134, "c": 9.395, "alpha": 104.11, "beta": 90.67, "gamma": 91.83}, "sites": [["Fe", "2i", 0.2373, 0.3636, 0.101], ["Fe", "2i", 0.2652, 0.7908, 0.6373], ["B", "2i", 0.3038, 0.3204, 0.6454], ["B", "2i", 0.3349, 0.8748, 0.1692], ["O", "2i", 0.2139, 0.0866, 0.1792], ["O", "2i", 0.2355, 0.2728, 0.4994], ["O", "2i", 0.2556, 0.5255, 0.7387], ["O", "2i", 0.262, 0.6904, 0.0571], ["O", "2i", 0.4408, 0.1419, 0.7032]], "relaxed_in": "r²SCAN+U (U = 2.5 eV on Fe)", "starting_structure": "a calculated one from the Materials Project"}, "notes_on_the_results": {"notes": ["Band gap (CAM-B3LYP): 7.02 eV, indirect. The least direct gap is 7.13 eV. That is in the zone of the magnetic cell, which is twice as large as the crystal's primitive cell and folds its bands. r²SCAN+U's own gap is 2.87 eV, and its least direct gap is 3.00 eV.", "Moments in CAM-B3LYP: Fe1 3.43 (3.43 before), Fe2 3.43 (3.43 before) μB, with a net moment of 0.00 μB per formula unit."]}, "run_times": {"this_calculation": ["CAM-B3LYP single point (36 atoms, 20 k-points, spin-polarised): 14 min on 16 vCPUs (AMD EPYC).", "The DFT code, double-range-separated hybrid single point with band energies (36 atoms, 20 k-points, bands at 6 k-points, spin-polarised): 21 min on 16 vCPUs (AMD EPYC).", "Together these used 9.4 vCPU-hours."]}}